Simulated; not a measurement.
{"formula": "ZrAuAl", "space_group": "P-6m2", "property": "relaxed structure and formation energy", "method": {"name": "r²SCAN", "program": "our DFT code", "known_error": "On alloys and other crystals with few anions or none in our tests, it missed measured formation enthalpies by 0.05 eV per atom and volumes by 1.5% on average. Its competing phases and elements may have used any of our builds. Put on one zero, their energies agreed within 0.13 meV per atom in nine of ten, but about one magnetic run in fifty ended in another state."}, "notes": ["A learned potential took the relaxation's first steps, and DFT finished it. No distortion of lower symmetry was looked for, except any that an order of spins or orbitals brings, so the crystal may be unstable against one.", "The values with spin–orbit coupling rest on a further run, with no atom moved. All the others leave it out. In our tests on six compounds, our DFT code and VASP differed by 0.01 eV per atom on average in the coupling's effect on the formation energy.", "The hull is built from a list of measured and predicted phases of these elements, in the same method. Most of those were relaxed by a learned potential and then loosely by DFT, which in a few left the potential's cell as it was.", "In our tests the cohesive energies of 22 transition metals missed by 0.4 eV per atom on average, and a compound carries its elements' errors in proportion.", "The states at the Fermi level are averaged over about 0.1 eV.", "The formation energy is relative to ω-Zr (lower in r²SCAN than its usual form), fcc Au and fcc Al."], "structure": {"cell": {"a": 4.425, "c": 3.266}, "sites": [["Zr", "1a", 0, 0, 0], ["Au", "1d", "1/3", "2/3", 0.5], ["Al", "1f", "2/3", "1/3", 0.5]], "relaxed_in": "r²SCAN", "before_relaxation": {"source": "a calculated one from the Open Quantum Materials Database", "space_group": "P-6m2", "cell": {"a": 4.464, "c": 3.252}, "sites": [["Zr", "1a", 0, 0, 0], ["Au", "1d", "1/3", "2/3", 0.5], ["Al", "1f", "2/3", "1/3", 0.5]]}}, "values": {"formation_energy_eV_per_atom": -0.681, "energy_above_hull_meV_per_atom": 8, "cohesive_energy_eV_per_atom": 4.92, "band_gap_eV": 0.0, "states_at_fermi_level_per_eV_per_atom": 0.49, "unenhanced_sommerfeld_coefficient_mJ_per_K2_per_mol_of_atoms": 1.16, "density_g_per_cm3": 9.45, "volume_Å3_per_atom": 18.46, "magnetic_order": "none", "formation_energy_with_spin_orbit_eV_per_atom": -0.713, "band_gap_with_spin_orbit_eV": 0.0, "states_at_fermi_level_with_spin_orbit_per_eV_per_atom": 0.49, "dimensions_of_bonding": 3, "is_polar": false, "nearest_neighbours_Å": {"Au–Al": 2.55, "Zr–Au": 3.03}, "neighbours": {"Zr": "6 Au at 3.03 Å, 6 Al at 3.03 Å and 2 Zr at 3.27 Å", "Au": "3 Al at 2.55 Å, 6 Zr at 3.03 Å and 2 Au at 3.27 Å", "Al": "3 Au at 2.55 Å, 6 Zr at 3.03 Å and 2 Al at 3.27 Å"}, "lowest_mixture_of_other_formulas": [{"formula": "Zr2AuAl3", "space_group": "R-3m", "share_of_atoms": 0.667, "formation_energy_eV_per_atom": -0.683, "structure_is_by_analogy": true}, {"formula": "ZrAu2", "space_group": "I4/mmm", "share_of_atoms": 0.333, "formation_energy_eV_per_atom": -0.637, "structure_is_from": "the Materials Project"}], "energy_above_that_mixture_meV_per_atom": -13}, "notes_on_the_results": {"notes": ["The crystal lies 8 meV per atom above another structure of this formula, one from Alexandria in space group Pnma. That structure has a formation energy of −0.689 eV per atom and 18.5 Å³ per atom, and is listed with 12 atoms in its primitive cell. On its own mesh of k-points, that structure's gap is zero in r²SCAN.", "No lower state came from starting with parallel or opposed spins."]}, "run_times": {"relaxation_and_ground_state": ["The learned potential PET-MAD, first guess at the structure, which DFT may not use (3 atoms): 11 s on 4 vCPUs (Intel Xeon).", "Our DFT code, r²SCAN single point, 9 runs: from 6 s (3 atoms, 768 k-points, light settings) to 18 s (6 atoms, 352 k-points, spin-polarised, light settings) on 4 vCPUs, summing to 1.7 min.", "Our DFT code, r²SCAN relaxation (3 atoms, 891 k-points, 5 steps): 14 s on 4 vCPUs (Intel Xeon).", "Our DFT code, r²SCAN relaxation (3 atoms, 4,500 k-points, 5 steps): 9 s on 16 vCPUs (AMD EPYC).", "Our DFT code, r²SCAN single point with band energies (3 atoms, 972 k-points, bands at 309 k-points): 16 s on 4 vCPUs (Intel Xeon).", "Our DFT code, r²SCAN single point with density of states (3 atoms, 3,042 k-points): 21 s on 4 vCPUs (Intel Xeon).", "Our DFT code, r²SCAN+SOC single point with density of states (3 atoms, 3,042 k-points): 11 s on 16 vCPUs (AMD EPYC).", "Together these used 16 vCPU-minutes."]}}